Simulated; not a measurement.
{"step": "Al(C2H5)* + H* → Al* + C2H6*", "face": "D0₂₃-ZrAl₃(110)", "about": "Part of a network of reactions for the thermal atomic layer deposition of ZrAl3 on itself. The slab was cut from the crystal at rev-vdW-DF2's lattice (a = 4.007, c = 17.296 Å), and is 8.6 Å thick, with its lowest 57% of atoms held and Al outermost. In rev-vdW-DF2 it had the lowest surface energy of 26 endings of 5 low-index faces that aren't polar, each in its smallest cell, at chemical potentials midway between those of the film's equilibria with its two neighbouring solids. In rev-vdW-DF2's tests of this slab with Cl, CO and an adatom, a finer k-mesh than the energies' moved an energy of adsorption by up to 0.03 eV (1.9%), a wider cell (where the site was the same) by 0.01 eV (0.7%), and more held layers by 0.05 eV (3.6%), where the percentages are of those energies' mean size. The film is taken to be this form of the crystal, though it may grow in another, or be amorphous.", "method": "Plane-wave PAW DFT in our DFT code. rev-vdW-DF2 made the structures and vibrations, from starts that learned potentials proposed, and r²SCAN+rVV10, optB88-vdW and RPBE are single points on those structures. optB88-vdW is close kin to rev-vdW-DF2, so their agreement shows little, and RPBE has no dispersion, so it binds large fragments too weakly. A star marks what is adsorbed. Each fragment is alone in its cell on a clean face, where a film that grows is crowded and rough. Energies are electronic, with no zero-point energy unless they say so. The slab is Al66Zr18, with its lowest 48 atoms held, in a cell of 1.47 nm² by 27.5 Å, with a dipole correction. Its k-mesh is 2×2 shifted for structures and 3×3 shifted for energies, which are extrapolated from a Gaussian smearing of 0.2 eV. Each energy had a search for lower electronic states. rev-vdW-DF2's also tested for a magnet, and the other methods have spin only where it found one. Wavenumbers are with the slab held still, so by the reduced mass the stretch of a bond to one of its atoms is too low, by up to about half where that atom is much the lighter. Reactants and products are each at their lowest found, and apart, from runs that aren't among those timed here. Atoms count as bonded within 1.22 times the sum of their covalent radii plus 0.1 Å, and hollows of different stacking aren't told apart.", "search": "The learned potential PET-MAD began 18 scans and 40 guesses with the bonds half made, and refined the lowest, which it also tried at 24 other places. Another learned potential climbed from 32 copies of the lowest tops. DFT tried 4 of the lowest paths, and a lower one may exist. Moves between sites and conformers are taken to be faster than the step. One calculator jumped between all these structures, which is the likely cause of any warning on its trajectory's energy.", "known_errors": ["Against 15 barriers of small molecules on Ru, Rh, Ir and NiAl, derived from measurements (three are those of functionals that match molecular beams, one of them RPBE), the mean absolute error was 0.41 eV (46% of the mean size) in rev-vdW-DF2, 0.50 (55%) in r²SCAN+rVV10, 0.35 (39%) in optB88-vdW and 0.16 (18%) in RPBE. On average rev-vdW-DF2 put the 7 from the gas 0.56 eV (77%) too low, the 5 splittings on the surface 0.29 eV (31%) too low and the 3 recombinations 0.28 eV (22%) too high. In rev-vdW-DF2, 29 differences between them of over 0.2 eV (0.87 on average) were 58% off, and 86% had the right sign. So rev-vdW-DF2 missed our pass mark (0.2 eV and 25%, with differences under 50% off and 85% right in sign). RPBE met it. Trends between faces are barely tested. No measured case had a halogen, a precursor or a large ligand, or was on Mo or a silicide.", "In all 26 whole reactions that were checked against tabulated enthalpies (of metal halides, carbonyls and RuO₄), all four methods put the way from the gaseous precursor to the film too far uphill, by a mean 1.6 to 1.9 eV a molecule (47% to 57% of the mean size). Their spread doesn't show this error, and how it's shared among the steps is unknown.", "A random 162 steps were searched again on PET-MAD alone, about three times as hard and from another seed. In rev-vdW-DF2 its top was over 0.1 eV lower (about 14% of a typical barrier) in 24, and that much higher in 11. Only 10 of the lower ones were converged saddles that lead to the products, and those were at most 0.5 eV lower.", "As a test of the program alone, VASP made r²SCAN+rVV10 single points on the same structures for 1099 steps of smaller fragments without spin. Its barriers differed from our DFT code's by a mean 0.004 eV (0.6% of their mean size), and by at most 0.03."], "outcome": "The top is a saddle that was converged on DFT's forces, with a negative curvature along its mode. DFT relaxations from its two sides gave the structures before and after it. Those could stop at 0.05 eV/Å, so either may be a shelf and no true minimum.", "top_above_the_reactants_eV": {"rev-vdW-DF2": 1.77, "r²SCAN+rVV10": 1.92, "optB88-vdW": 1.84, "RPBE": 1.84, "range": "0.15 eV, 8% of their mean size (0.15 eV without RPBE)"}, "reaction_energy_eV": {"rev-vdW-DF2": -0.05, "r²SCAN+rVV10": 0.04, "optB88-vdW": -0.06, "RPBE": -0.19, "range": "0.23 eV, of values near zero (0.10 eV without RPBE)", "signs": "differ"}, "rates": {"about": "By transition-state theory, at kT/h over the highest in free energy of the top and the two sides, with no tunnelling, diffusion or count of equivalent paths. Where two fragments meet, a constant is per site, and is to be multiplied by both coverages. The adsorbate's atoms vibrate harmonically on a rigid slab, with imaginary modes and those under 50 cm⁻¹ raised to that, which understates the entropy of what is loosely bound.", "°C": [200, 300, 400], "forward": {"rev-vdW-DF2_zero_point_change_to_the_top_eV": -0.03, "rev-vdW-DF2_prefactor_over_the_top_at_300_°C_per_s": "1.1e+13", "log10_rate_constant_per_s": {"rev-vdW-DF2": [-5.6, -2.3, 0.0], "r²SCAN+rVV10": [-7.2, -3.6, -1.1], "optB88-vdW": [-6.3, -2.9, -0.5], "RPBE": [-6.4, -2.9, -0.5], "range": [1.6, 1.3, 1.1], "range_without_RPBE": [1.6, 1.3, 1.1]}}, "backward": {"rev-vdW-DF2_zero_point_change_to_the_top_eV": -0.15, "rev-vdW-DF2_prefactor_over_the_top_at_300_°C_per_s": "1.7e+11", "log10_rate_constant_per_s": {"rev-vdW-DF2": [-6.6, -3.5, -1.3], "r²SCAN+rVV10": [-7.2, -4.0, -1.7], "optB88-vdW": [-7.4, -4.1, -1.8], "RPBE": [-8.8, -5.3, -2.8], "range": [2.2, 1.8, 1.5], "range_without_RPBE": [0.8, 0.6, 0.5]}}}, "in_rev-vdW-DF2": {"apart": {"Al(C2H5)*": "Al to 5 Al", "H*": "H to 2 Al", "Al*": "Al to 5 Al", "C2H6*": "no bond to the slab"}, "along_the_path": {"before": {"eV_against_the_top_on_the_structures_mesh": -1.79, "parting_Al1–C2_Å": 1.98, "forming_C2–H9_Å": 2.92, "bonded": "Al to 3 Al and 1 Zr; H to 1 Al"}, "top": {"eV_against_the_top_on_the_structures_mesh": 0.0, "parting_Al1–C2_Å": 2.23, "forming_C2–H9_Å": 1.45, "bonded": "Al to 3 Al and 1 Zr"}, "after": {"eV_against_the_top_on_the_structures_mesh": -1.79, "parting_Al1–C2_Å": 4.2, "forming_C2–H9_Å": 1.1, "bonded": "Al to 5 Al"}}, "at_the_top": {"bonds_to_the_slab_Å": {"Al1–Al(s)": [2.66, 2.67, 3.12], "Al1–Zr(s)": [2.69]}, "own_bonds_Å": {"Al1–C2": 2.23, "C2–H3": 1.11, "C2–H4": 1.1, "C2–C5": 1.52, "C5–H6": 1.1, "C5–H7": 1.1, "C5–H8": 1.1, "Al1–H9": 1.77}, "bader_charge_e": -0.34, "bader_charges_e": {"Al1": 0.31, "C2": -0.4, "H3": 0.02, "H4": 0.04, "C5": 0.03, "H6": 0.01, "H7": -0.0, "H8": -0.0, "H9": -0.35}, "work_function_eV": {"clean": 4.21, "with_it": 3.71}, "d_band_centre_of_the_bonded_atoms_when_clean_eV": 1.24, "largest_move_of_a_slab_atom_Å": 0.2, "wavenumbers_cm-1": "1312i 43 50 88 105 169 189 212 234 415 673 736 887 969 1031 1118 1187 1350 1364 1431 1435 1505 2891 2916 2967 2980 3005", "structure_Å": "Al1 0.00 0.00 1.08; C2 0.93 0.32 3.08; H3 -0.11 0.36 3.45; H4 1.41 -0.49 3.65; C5 1.64 1.66 3.22; H6 1.84 1.88 4.28; H7 1.05 2.48 2.80; H8 2.61 1.65 2.69; H9 1.54 -0.28 1.91; Zr(s) -0.44 -0.64 -1.50; Al(s) 1.57 1.39 -1.24; Al(s) 2.18 -1.17 0.11; Al(s) -1.08 2.06 -0.24"}}, "run_times": ["a search for a fragment's poses with the learned potential PET-MAD (92 atoms): 826 s on 16 vCPUs (Intel Xeon).", "a search for a step's saddles with the learned potential PET-MAD (93 atoms): 2,565 s on 16 vCPUs (Intel Xeon).", "rev-vdW-DF2 search for a saddle and its ends in our DFT code, with the learned potential PET-MAD choosing the steps, 2 runs (93 atoms): 1,018 to 1,482 s each on 16 vCPUs (AMD EPYC, Intel Xeon).", "rev-vdW-DF2 relaxation of a slab in our DFT code (84 atoms): 34 s on 16 vCPUs (Intel Xeon).", "rev-vdW-DF2 single point on a slab in our DFT code, with a search for lower electronic states, 3 runs (84 to 93 atoms): 20 to 343 s each on 16 vCPUs (AMD EPYC).", "r²SCAN+rVV10 single point on a slab in our DFT code, with a search for lower electronic states, 2 runs (84 to 93 atoms): 112 to 153 s each on 16 vCPUs (AMD EPYC).", "optB88-vdW single point on a slab in our DFT code, with a search for lower electronic states, 2 runs (84 to 93 atoms): 41 to 71 s each on 16 vCPUs (AMD EPYC).", "RPBE single point on a slab in our DFT code, with a search for lower electronic states, 2 runs (84 to 93 atoms): 30 to 103 s each on 16 vCPUs (AMD EPYC, Intel Xeon).", "searches for saddles and their ends with a learned potential, and not DFT (93 atoms): 21 s on one shared H100.", "rev-vdW-DF2 force constants of an adsorbate by finite differences in our DFT code, 2 runs (93 atoms): 526 to 1,320 s each on 16 vCPUs (AMD EPYC, Intel Xeon)."]}